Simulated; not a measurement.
{"formula": "BaSr4Te5", "space_group": "I4/mmm", "property": "large polarons", "method": {"name": "r²SCAN+rVV10, by Fröhlich's model and Feynman's solution of it, from the band masses, the Born charges and the vibrations at Γ, with the response to a field in r²SCAN", "program": "dft", "known_error": "In our tests on six simple semiconductors and halides, the electrons' coupling lay within 20% of the value that follows from measurements in five (listed by Devreese, arXiv:cond-mat/0004497) and was half of it in CuCl (whose measured phonon we took from memory), and holes, edges of d or f bands and compounds of Pb, Bi or Po weren't tested."}, "notes": ["Spin–orbit coupling is left out. Where an edge is made of the levels of Te, other than s levels, it can change that carrier's mass severalfold, and the other values change with the mass.", "Masses are in electron masses, at the polar phonons' energy from each band edge, and α is the Fröhlich coupling. The model leaves out short-range forces, which can trap a carrier whatever its α.", "Here k is in the reciprocal vectors of the cell that is given.", "The remaining notes are on the crystal's structure and ground state.", "The gap in r²SCAN+rVV10 is typically 20 to 30% too narrow, by our tests.", "With spin–orbit coupling a gap in r²SCAN+rVV10 is usually too narrow, so it needn't be nearer the real one than the gap without."], "values": {"electron_frohlich_coupling": 1.63, "electron_polaron_binding_meV": 33, "electron_polaron_mass_m_e": 0.54, "hole_frohlich_coupling": 1.78, "hole_polaron_binding_meV": 36, "hole_polaron_mass_m_e": 0.81, "mean_longitudinal_polar_phonon_meV": 20}, "structure": {"cell": {"a": 4.773, "c": 33.679}, "sites": [["Ba", "2a", 0, 0, 0], ["Sr", "4e", 0, 0, 0.201], ["Sr", "4e", 0, 0, 0.3986], ["Te", "2b", 0, 0, 0.5], ["Te", "4e", 0, 0, 0.1026], ["Te", "4e", 0, 0, 0.2997]], "relaxed_in": "r²SCAN+rVV10", "starting_structure": "a calculated one from the Alexandria database"}, "ground_state": {"method": "r²SCAN+rVV10", "program": "dft", "energy_above_hull_meV_per_atom": 13, "magnetic_order": "none"}, "notes_on_the_results": {"notes": ["ε∞ is 5.38 and ε₀ is 10.6, and 1/ε∞ − 1/ε₀, as a mean over directions, is 0.0918. The longitudinal polar modes that screen most lie at about 20 meV.", "Electrons, at the zone-boundary point k = (0, 0, 1): the conductivity mass is 0.37, and α uses ⟨√m⟩² = 0.46. Summed over the polar modes, α is 1.63, and with a mean phonon of 20 meV the length √(ħ/2mω) is 20.6 Å. The polaron is bound by 32.8 meV, and its mass is 0.54. With the band's anisotropy, the coupling is taken to add to the polaron's mass as α = 2.00 would in a round band. By direction and band, the masses run from about 0.26 to 2.8 or more, so one mass stands for them only roughly. Another valley at the zone-boundary point k = (0.5, 0.5, 0), 0.07 eV further from the gap, is left out. At Γ the conduction bands are within 0.04 eV of this edge, which a parabola with that conductivity mass wouldn't be, so the electrons' values are rough.", "Holes, at Γ: the conductivity mass is 0.58, and α uses ⟨√m⟩² = 0.54, over 3 bands. Summed over the polar modes, α is 1.78, and with a mean phonon of 20 meV the length √(ħ/2mω) is 18.9 Å. The polaron is bound by 35.8 meV, and its mass is 0.81. The bands' mixing, which is left out, would make the polaron heavier. By direction and band, the masses run from about 0.18 to 1.0 or more, so one mass stands for them only roughly."]}, "run_times": {"this_property": ["r²SCAN+rVV10 finite-difference Γ-point phonons with their ground state (10 atoms, 49 k-points): 38 s on 16 vCPUs (AMD EPYC).", "r²SCAN DFPT permittivity and Born charges with their ground state (10 atoms, 49 k-points, further k-points of its own for the field's response): 32 s on 16 vCPUs (AMD EPYC).", "r²SCAN+rVV10 single point with band energies, 2 runs (10 atoms, 25 k-points, bands at 49 k-points): 10 to 11 s each on 16 vCPUs (AMD EPYC).", "r²SCAN+rVV10 single point with band energies, 3 runs (10 atoms, 25 k-points): from 7 s (bands at 5 k-points) to 8 s (bands at 4 k-points) on 4 vCPUs (AMD EPYC), summing to 23 s.", "Together these used 26 vCPU-minutes."]}}